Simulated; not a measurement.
{"formula": "ThRuHg", "space_group": "Cmcm", "property": "relaxed structure and formation energy", "method": {"name": "r²SCAN", "program": "our DFT code", "known_error": "On alloys and other crystals with few anions or none in our tests, it missed measured formation enthalpies by 0.05 eV per atom and volumes by 1.5% on average. Its competing phases and elements may have used any of our builds. Put on one zero, their energies agreed within 0.13 meV per atom in nine of ten, but about one magnetic run in fifty ended in another state."}, "notes": ["A learned potential took the relaxation's first steps, and DFT finished it. No distortion of lower symmetry was looked for, except any that an order of spins or orbitals brings, so the crystal may be unstable against one.", "The values with spin–orbit coupling rest on a further run, with no atom moved. All the others leave it out. In our tests on ThN and ThTe, the coupling raised the formation energy by 0.01 eV per atom in our DFT code, but by 0.06 and 0.03 in VASP.", "The hull is built from a list of measured and predicted phases of these elements, in the same method. Most of those were relaxed by a learned potential and then loosely by DFT, which in a few left the potential's cell as it was.", "In our tests the cohesive energies of 22 transition metals missed by 0.4 eV per atom on average, and a compound carries its elements' errors in proportion.", "In our tests the cohesive energies of Th to Cm missed by up to 1 eV per atom.", "The states at the Fermi level are averaged over about 0.1 eV.", "The formation energy is relative to fcc Th, hcp Ru and solid Hg.", "Our list of phases has no other structure of this formula, so none was compared.", "Thorium has no stable isotope, so this crystal is radioactive."], "values": {"formation_energy_eV_per_atom": -0.478, "energy_above_hull_meV_per_atom": 0, "cohesive_energy_eV_per_atom": 4.71, "band_gap_eV": 0.0, "states_at_fermi_level_per_eV_per_atom": 0.45, "unenhanced_sommerfeld_coefficient_mJ_per_K2_per_mol_of_atoms": 1.07, "density_g_per_cm3": 13.08, "volume_Å3_per_atom": 22.59, "magnetic_order": "none", "formation_energy_with_spin_orbit_eV_per_atom": -0.504, "band_gap_with_spin_orbit_eV": 0.0, "states_at_fermi_level_with_spin_orbit_per_eV_per_atom": 0.42, "dimensions_of_bonding": 3, "is_polar": false, "nearest_neighbours_Å": {"Ru–Hg": 2.78, "Th–Ru": 2.79}, "neighbours": {"Th": "6 Ru (4 at 2.79 and 2 at 3.33 Å), 5 Hg (4 at 3.52 and 1 at 3.56 Å) and 6 Th (2 at 3.82, 2 at 3.83 and 2 at 3.91 Å)", "Ru": "1 Hg at 2.78 Å, 6 Th (4 at 2.79 and 2 at 3.33 Å) and 2 Ru at 2.91 Å", "Hg": "1 Ru at 2.78 Å, 4 Hg at 3.05 Å and 5 Th (4 at 3.52 and 1 at 3.56 Å)"}, "lowest_mixture_of_other_formulas": [{"formula": "ThHg3", "space_group": "P6_3/mmc", "share_of_atoms": 0.444, "formation_energy_eV_per_atom": -0.311, "structure_is_from": "the Materials Project"}, {"formula": "ThRu", "space_group": "Cmcm", "share_of_atoms": 0.444, "formation_energy_eV_per_atom": -0.542, "structure_is_from": "the Materials Project"}, {"formula": "Ru", "share_of_atoms": 0.111}], "energy_above_that_mixture_meV_per_atom": -99}, "structure": {"cell": {"a": 3.825, "b": 18.115, "c": 3.912}, "sites": [["Th", "4c", 0, 0.0906, 0.25], ["Ru", "4c", 0, 0.4405, 0.25], ["Hg", "4c", 0, 0.2872, 0.25]], "relaxed_in": "r²SCAN", "before_relaxation": {"source": "a calculated one from the Alexandria database", "space_group": "Cmcm", "cell": {"a": 3.836, "b": 18.228, "c": 3.957}, "sites": [["Th", "4c", 0, 0.0895, 0.25], ["Ru", "4c", 0, 0.4415, 0.25], ["Hg", "4c", 0, 0.2882, 0.25]]}}, "notes_on_the_results": {"notes": ["The relaxed crystal is itself among the listed phases, one from Alexandria.", "No lower state came from starting with parallel or opposed spins."]}, "run_times": {"relaxation_and_ground_state": ["The learned potential PET-MAD, first guess at the structure, which DFT may not use (6 atoms): 15 s on 4 vCPUs (AMD EPYC).", "Our DFT code, r²SCAN single point, 9 runs: from 10 s (6 atoms, 72 k-points, spin-polarised) to 48 s (12 atoms, 120 k-points, spin-polarised, light settings) on 4 vCPUs (Intel Xeon), summing to 3.3 min.", "Our DFT code, r²SCAN single point, 3 runs (12 atoms, 120 k-points, spin-polarised, light settings): 18 to 21 s each on 16 vCPUs (Intel Xeon), summing to 59 s.", "Our DFT code, r²SCAN relaxation (6 atoms, 320 k-points, 5 steps): 29 s on 4 vCPUs (Intel Xeon).", "Our DFT code, r²SCAN single point with band energies (6 atoms, 360 k-points, bands at 270 k-points): 19 s on 16 vCPUs (Intel Xeon).", "Our DFT code, r²SCAN single point with density of states (6 atoms, 216 k-points, 1,728-point k-mesh for the density of states): 9 s on 16 vCPUs (Intel Xeon).", "Our DFT code, r²SCAN+SOC single point with density of states (6 atoms, 216 k-points, 1,728-point k-mesh for the density of states): 39 s on 16 vCPUs (Intel Xeon).", "Together these used 50 vCPU-minutes."]}}